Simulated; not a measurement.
{"formula": "RbK2VF6", "space_group": "P2_1/c", "property": "refractive index and optical absorption", "method": {"name": "r²SCAN+U by independent particles, moved to HSE06's gap, without excitons, local fields, phonons or spin–orbit coupling", "program": "dft", "known_error": "We have no test on magnets, and in our tests on 54 other crystals with direct gaps over 1.2 eV, it missed the refractive index measured below the gap by 3% on average."}, "notes": ["In a magnet one shift for all transitions is crude, and those within an ion's own shell, which colour many such crystals, are missing.", "The onsets share the error of HSE06's gap. In our tests on 44 magnetic insulators of 3d metals, HSE06 missed the measured gap, mostly an edge of absorption, by 0.7 eV on average, and was usually too wide.", "Coordinates of k are in the reciprocal axes of the conventional cell.", "The remaining notes are on the crystal's structure and ground state.", "In our tests on five chlorides and bromides, the gap in r²SCAN with a U was up to 1.5 eV too narrow. We have tested no fluoride, whose gap may be several eV too narrow.", "r²SCAN+U can choose the wrong magnetic order, or give one to a crystal that really has none."], "caution": "The crystal's structure or ground state is in some doubt; see the notes after the results.", "structure": {"cell": {"a": 6.131, "b": 6.494, "c": 10.584, "beta": 124.48}, "sites": [["Rb", "2a", 0, 0, 0], ["K", "4e", 0.2239, 0.0553, 0.7432], ["V", "2d", 0.5, 0, 0.5], ["F", "4e", 0.198, 0.1624, 0.4569], ["F", "4e", 0.2724, 0.7446, 0.9207], ["F", "4e", 0.4113, 0.0657, 0.2961]], "relaxed_in": "r²SCAN+U (U = 1 eV on V)", "starting_structure": "a calculated one from the Alexandria database"}, "values": {"refractive_index_at_long_wavelengths": 1.43, "electronic_permittivity": 2.04, "refractive_index_at_589_nm": 1.44, "birefringence_at_long_wavelengths": 0.005, "birefringence_at_589_nm": 0.006, "abbe_number": 85, "onset_of_direct_absorption_at_1_per_μm_eV": 7.47, "onset_above_band_gap_eV": 3.72, "onset_of_direct_absorption_at_10_per_μm_eV": 7.62, "direct_absorption_at_589_nm_per_μm": 0, "efficiency_of_an_ideal_solar_cell_0.5_μm_thick_by_direct_absorption_percent": 0.0}, "ground_state": {"method": "r²SCAN+U", "program": "dft", "energy_above_hull_meV_per_atom": 23, "magnetic_order": "ferromagnetic", "kind_of_order_is_decided_in_this_method": false}, "notes_on_the_results": {"notes": ["Every transition is moved up by 1.82 eV, which makes the least direct gap 3.76 eV, as in HSE06. That is also its band gap, to within 0.02 eV.", "The transition across r²SCAN+U's least direct gap, at the zone-boundary point k = (0.5, 0.5, −0.5), is forbidden or nearly so: its Kane energy 2|p|²/m is under 0.01 eV. No transition at that point up to 3.0 eV higher has a mean Kane energy of 1 eV.", "Direct absorption that is under 1 per μm, but can still matter in a thick piece, begins at the least direct gap of 3.76 eV.", "Some polarisation reaches 1 per μm at 7.32 eV, and at 7.59 eV all of them do, a spread of 0.27 eV. The first polarisation lies at 46° from a and the last at 9° from a, 37° apart. In between, the strongest absorption falls back to 0.51 per μm, at 7.54 eV.", "Up to 11 eV, the mean ε₂, smoothed by 0.1 eV, has peaks of 0.81 at 7.8 eV, 0.72 at 9.0 eV and 2.0 at 10.0 eV.", "The remaining notes are on the crystal's structure and ground state.", "The magnetic order is undecided, since the lowest states are too close to rank with confidence."]}, "run_times": {"this_property": ["HSE06 single point with band energies (20 atoms, 24 k-points, bands at 5 k-points, spin-polarised): 66 s on 16 vCPUs (Intel Xeon).", "r²SCAN+U single point with independent-particle optics (20 atoms, 120 k-points, 60-point k-mesh for the optics, 164 bands, k·p interpolation between the k-points, spin-polarised): 62 s on 16 vCPUs (Intel Xeon).", "r²SCAN+U single point with independent-particle optics (20 atoms, 120 k-points, 1 k-point for the optics, 41 empty bands, spin-polarised): 1.9 min on 16 vCPUs (Intel Xeon).", "Together these used 64 vCPU-minutes."]}}